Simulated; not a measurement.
{"formula": "Mg7Si8O22F2", "space_group": "Pnnm", "property": "band gap", "method": {"name": "HSE06, without phonons or spin–orbit coupling, but for the values that name the coupling", "program": "dft"}, "structure": {"cell": {"a": 5.303, "b": 9.352, "c": 17.848}, "sites": [["Mg", "2a", 0, 0, 0], ["Mg", "4e", 0, 0, 0.1773], ["Mg", "4f", 0, 0.5, 0.2408], ["Mg", "4f", 0, 0.5, 0.4117], ["Si", "8h", 0.1723, 0.2062, 0.3287], ["Si", "8h", 0.1754, 0.2862, 0.0845], ["O", "4g", 0.1453, 0.3453, 0], ["O", "8h", 0.0556, 0.65, 0.1352], ["O", "8h", 0.0639, 0.8448, 0.3803], ["O", "8h", 0.1672, 0.1131, 0.0853], ["O", "8h", 0.1702, 0.3802, 0.3259], ["O", "8h", 0.1824, 0.1218, 0.2511], ["F", "4g", 0.3357, 0.8963, 0]], "relaxed_in": "r²SCAN", "starting_structure": "a calculated one from the Alexandria database"}, "values": {"band_gap_eV": 6.91, "gap_type": "direct", "valence_top_at": "Γ", "conduction_bottom_at": "Γ", "least_direct_gap_eV": 6.91, "band_gap_with_spin_orbit_eV": 6.91}, "ground_state": {"method": "r²SCAN", "program": "dft", "energy_above_hull_meV_per_atom": 0, "band_gap_eV": 5.81, "magnetic_order": "none"}, "notes_on_the_results": {"notes": ["Spin–orbit coupling doesn't change the gap in r²SCAN on this structure, and so is taken not to change HSE06's."], "on_the_method": {"known_error": "In our tests on 19 crystals other than halides to which it gave over 6 eV, HSE06 missed the measured gap, mostly an edge of absorption, by 0.65 eV on average, and was usually too narrow."}}, "run_times": {"this_property": ["HSE06 single point with band energies (78 atoms, 6 k-points, bands at 6 k-points): 41 s on 32 vCPUs (AMD EPYC).", "r²SCAN+SOC single point with band energies (78 atoms, 12 k-points, with a search for the band edges over many further k-points): 62 s on 16 vCPUs (AMD EPYC).", "Together these used 38 vCPU-minutes.", "Of these, the runs added for a study of the band edges with spin–orbit coupling (methods run: r²SCAN+SOC) used 17 vCPU-minutes.", "A calculation may also rest on runs that weren't added for it."]}}